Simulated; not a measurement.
{"formula": "CdCr2S4", "space_group": "Fd-3m", "property": "the gap and the moments in HISS, a hybrid with two range separations", "method": {"name": "a middle-range hybrid, starting from the crystal as relaxed in r²SCAN", "program": "dft", "run_in": "HISS", "in_general": "HISS has exact exchange only at middle range (Lucero et al., 2012). Spin–orbit coupling and zero-point motion are left out. Allowing for those, in our tests it usually beat HSE06 in main-group semiconductors above 1.5 eV (tetrahedral ones mostly within 0.3), copper and silver halides, and wide-gap ionic crystals, though there it stays too narrow. Narrower gaps were too wide, and transition-metal oxides' by up to 3 eV. The DFT code gives the levels and the moments, and our own scripts find the band edges among them.", "caveats": ["The authors of HISS fitted its three parameters partly to the band gaps of a small set of solids, and this crystal may have been among them."]}, "notes": ["The DFT code calculated the crystal as relaxed in r²SCAN, with no atom moved and in its magnetic order, in HISS, which has exact exchange only at middle range, on PBE: at most 36%, where two electrons are 0.8 Å apart, and none where they meet or are far apart."], "structure": {"origin_choice": 2, "cell": {"a": 10.284}, "sites": [["Cd", "8a", 0.125, 0.125, 0.125], ["Cr", "16d", 0.5, 0.5, 0.5], ["S", "32e", 0.2652, 0.2652, 0.2652]], "relaxed_in": "r²SCAN", "starting_structure": "a measured one from the Crystallography Open Database"}, "values": {"band_gap_by_HISS_in_eV": 2.49, "excess_of_the_least_direct_gap_over_the_band_gap_by_HISS_in_eV": 0.22}, "notes_on_the_results": {"notes": ["Band gap (HISS): 2.49 eV, from the top of the valence bands at Γ in the majority spin to the bottom of the conduction bands at Γ in the other. The least direct gap within one spin is 2.71 eV, at Γ. r²SCAN's own gap is 1.31 eV, from a point near k = (0.33, 0.33, 0) to Γ, and its least direct gap within one spin is 1.43 eV. Here k is in the reciprocal axes of the conventional cell.", "Moments in HISS: Cr 2.90 (2.81 before) μB, with a net moment of 6.00 μB per formula unit."]}, "run_times": {"this_calculation": ["HISS single point with band energies (14 atoms, 3×3×3 k-mesh, bands at 5 k-points, spin-polarised): 2.6 min on 16 vCPUs (Intel Xeon)."]}}